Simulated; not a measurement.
{"formula": "Fe2Sb3As", "space_group": "Pm", "property": "Bader charges", "method": {"name": "r²SCAN, with Bader's analysis of the density", "program": "our DFT code", "known_error": "In our tests on over 100 crystals, our DFT code's and VASP's mean charges of an element differed by 0.01 e in the median, and by about 0.3 e at most, in perchlorates, where our DFT code's match a calculation with all the electrons."}, "notes": ["Sites are numbered by element in the order of the structure's list, and are given only where an element's atoms differ by 0.05 e or more.", "A Bader charge is not an oxidation state: in a salt it's usually smaller, and in an alloy it also counts how the atoms share the space.", "Our own script averages the atoms' charges, and gives any maximum of the density on a bond between two like atoms of a non-metal or metalloid to those atoms.", "Electrons between the atoms, as in an electride, count as an atom's unless the density has a maximum there.", "The values leave out spin–orbit coupling.", "The remaining notes are on the crystal's structure and ground state.", "r²SCAN puts the magnetic metals Cr, Fe and Co too low in energy beside many of their compounds, so one that has been made can seem unstable, most of all where that element is among its competing phases.", "r²SCAN can give a metal moments that are too large, or that the real one lacks, and can choose the wrong order."], "structure": {"cell": {"a": 5.554, "b": 3.364, "c": 6.381, "beta": 91.53}, "sites": [["Fe", "1a", 0, 0, 0], ["Fe", "1b", 0.4663, 0.5, 0.4783], ["Sb", "1a", 0.1716, 0, 0.6259], ["Sb", "1a", 0.7685, 0, 0.346], ["Sb", "1b", 0.662, 0.5, 0.8525], ["As", "1b", 0.2855, 0.5, 0.1342]], "relaxed_in": "r²SCAN", "starting_structure": "a calculated one from the Open Quantum Materials Database"}, "values": {"mean_charges_e": {"Fe": 0.18, "Sb": 0.01, "As": -0.4}, "charges_of_unlike_sites_e": {"Fe1": 0.29, "Fe2": 0.08, "Sb1": -0.02, "Sb2": 0.01, "Sb3": 0.03}, "mean_basin_volumes_Å3": {"Fe": 12.8, "Sb": 24.1, "As": 21.3}}, "ground_state": {"method": "r²SCAN", "program": "our DFT code", "energy_above_hull_meV_per_atom": 90, "magnetic_order": "ferrimagnetic"}, "run_times": {"this_property": ["Our DFT code, r²SCAN single point with Bader charges (6 atoms, 720 k-points, spin-polarised): 80 s on 16 vCPUs (AMD EPYC)."]}}